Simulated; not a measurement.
{"formula": "TaNi4Zn3", "space_group": "P4/mmm", "property": "relaxed structure and formation energy", "method": {"name": "r²SCAN", "program": "dft", "known_error": "On alloys and other crystals with few anions or none in our tests, it missed measured formation enthalpies by 0.05 eV per atom and volumes by 1.5% on average. Its competing phases and elements may have used any of our builds. Put on one zero, their energies agreed within 0.13 meV per atom in nine of ten, but about one magnetic run in fifty ended in another state."}, "notes": ["A learned potential took the relaxation's first steps, and DFT finished it. No distortion of lower symmetry was looked for, except any that an order of spins or orbitals brings, so the crystal may be unstable against one.", "The values with spin–orbit coupling rest on a further run, with no atom moved. All the others leave it out.", "The hull is built from a list of measured and predicted phases of these elements, in the same method. Most of those were relaxed by a learned potential and then loosely by DFT, which in a few left the potential's cell as it was.", "In our tests the cohesive energies of 22 transition metals missed by 0.4 eV per atom on average, and a compound carries its elements' errors in proportion.", "The states at the Fermi level are averaged over about 0.1 eV.", "A label such as Ni1 counts that element's sites, in the structure's order.", "The formation energy is relative to bcc Ta, ferromagnetic fcc Ni and hcp Zn.", "Our list of phases has no other structure of this formula, so none was compared."], "values": {"formation_energy_eV_per_atom": -0.236, "energy_above_hull_meV_per_atom": 38, "cohesive_energy_eV_per_atom": 4.11, "band_gap_eV": 0.0, "states_at_fermi_level_per_eV_per_atom": 0.5, "unenhanced_sommerfeld_coefficient_mJ_per_K2_per_mol_of_atoms": 1.18, "density_g_per_cm3": 10.42, "volume_Å3_per_atom": 12.19, "magnetic_order": "none", "formation_energy_with_spin_orbit_eV_per_atom": -0.236, "band_gap_with_spin_orbit_eV": 0.0, "states_at_fermi_level_with_spin_orbit_per_eV_per_atom": 0.51, "dimensions_of_bonding": 3, "is_polar": false, "nearest_neighbours_Å": {"Ni–Zn": 2.47, "Ta–Ni": 2.67}, "neighbours": {"Ta": "8 Ni at 2.67 Å and 4 Ta at 2.75 Å [cuboctahedron]", "Ni1": "4 Zn at 2.49 Å, 4 Ta at 2.67 Å and 4 Ni at 2.75 Å", "Ni2": "8 Zn (4 at 2.47 and 4 at 2.48 Å) and 4 Ni at 2.75 Å", "Zn1": "8 Ni at 2.47 Å and 4 Zn at 2.75 Å", "Zn2": "8 Ni (4 at 2.48 and 4 at 2.49 Å) and 4 Zn at 2.75 Å"}, "shortest_distances_of_other_pairs_Å": {"Ta–Zn": 3.38}, "lowest_mixture_of_other_formulas": [{"formula": "TaNi3", "space_group": "I4/mmm", "share_of_atoms": 0.466, "formation_energy_eV_per_atom": -0.341, "structure_is_from": "the Materials Project"}, {"formula": "Ni16Zn53", "space_group": "Cmce", "share_of_atoms": 0.466, "formation_energy_eV_per_atom": -0.201, "structure_is_from": "the Materials Project"}, {"formula": "TaNi5Zn2", "space_group": "I4/mmm", "share_of_atoms": 0.068, "formation_energy_eV_per_atom": -0.304, "structure_is_from": "Alexandria"}], "energy_above_that_mixture_meV_per_atom": 38}, "structure": {"cell": {"a": 2.75, "c": 12.889}, "sites": [["Ta", "1a", 0, 0, 0], ["Ni", "2h", 0.5, 0.5, 0.142], ["Ni", "2h", 0.5, 0.5, 0.3813], ["Zn", "1b", 0, 0, 0.5], ["Zn", "2g", 0, 0, 0.2621]], "relaxed_in": "r²SCAN", "before_relaxation": {"source": "a calculated one from the Alexandria database", "space_group": "P4/mmm", "cell": {"a": 2.791, "c": 13.01}, "sites": [["Ta", "1a", 0, 0, 0], ["Ni", "2h", 0.5, 0.5, 0.1405], ["Ni", "2h", 0.5, 0.5, 0.3808], ["Zn", "1b", 0, 0, 0.5], ["Zn", "2g", 0, 0, 0.2613]]}}, "notes_on_the_results": {"notes": ["No lower state came from starting with parallel or opposed spins. The first, coarse run had moments, which died in the relaxation."]}, "run_times": {"relaxation_and_ground_state": ["The learned potential PET-OMat, first guess at the structure, which DFT may not use (8 atoms): 13 s on 4 vCPUs (AMD EPYC).", "r²SCAN single point, 12 runs: from 8 s (8 atoms, 324 k-points, light settings) to 24 s (16 atoms, 200 k-points, spin-polarised, light settings) on 4 vCPUs (AMD EPYC), summing to 3.1 min.", "r²SCAN relaxation, 3 runs (8 atoms): from 12 s (900 k-points, 5 steps) to 14 s (392 k-points, spin-polarised, 6 steps) on 16 vCPUs (AMD EPYC), summing to 40 s.", "r²SCAN single point with band energies (8 atoms, 484 k-points, bands at 238 k-points): 22 s on 4 vCPUs (AMD EPYC).", "r²SCAN single point with density of states (8 atoms, 363 k-points, 2,904-point k-mesh for the density of states): 15 s on 4 vCPUs (AMD EPYC).", "r²SCAN+SOC single point with density of states (8 atoms, 363 k-points, 2,904-point k-mesh for the density of states): 30 s on 16 vCPUs (AMD EPYC).", "Together these used 34 vCPU-minutes."]}}